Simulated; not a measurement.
{"formula": "C23H27BrO4", "space_group": "P1", "property": "spin–orbit splittings at the band edges", "method": {"name": "r²SCAN with spin–orbit coupling", "program": "dft", "known_error": "In our tests on 11 semiconductors with no atom heavier than tellurium, r²SCAN's split-off energies were typically 5% under the measured ones (in Carrier and Wei, arXiv:cond-mat/0403409), while its gaps are usually too narrow, and its spin splittings have had only one test against measurement (Sakano et al., arXiv:1205.3005)."}, "notes": ["The bands, and so the gap, were made self-consistent with spin–orbit coupling, with no atom moved.", "Coordinates of k are in the reciprocal axes of the conventional cell.", "The remaining notes are on the crystal's structure and ground state.", "In a crystal of molecules, the gap in r²SCAN+rVV10 was typically 35 to 45% narrower than by G₀W₀ in our tests."], "values": {"r²SCAN_gap_without_the_coupling_eV": 2.89, "r²SCAN_gap_with_the_coupling_eV": 2.89, "valence_top_at": "near k = (0.48, 0, 0.43)", "conduction_bottom_at": "near k = (0.5, 0.42, 0)", "valence_spin_splitting_meV": 0, "valence_spin_splitting_coefficient_α_eV_Å": "under 0.05", "conduction_spin_splitting_meV": 1, "conduction_spin_splitting_coefficient_α_eV_Å": "under 0.05"}, "structure": {"cell": {"a": 6.481, "b": 9.087, "c": 10.257, "alpha": 65.06, "beta": 73.6, "gamma": 69.78}, "sites": [["C", "1a", 0, 0, 0], ["C", "1a", -0.0103, 0.184, 0.9535], ["C", "1a", 0.0156, 0.8072, 0.8102], ["C", "1a", 0.0717, 0.6194, 0.136], ["C", "1a", 0.1068, 0.7141, 0.2164], ["C", "1a", 0.088, 0.9686, 0.2494], ["C", "1a", 0.129, 0.8947, 0.1333], ["C", "1a", 0.1806, 0.2192, 0.9397], ["C", "1a", 0.21, 0.9294, 0.9019], ["C", "1a", 0.2225, 0.7736, 0.8725], ["C", "1a", 0.2482, 0.61, 1.0042], ["C", "1a", 0.2629, 0.348, 0.528], ["C", "1a", 0.299, 0.4525, 0.5817], ["C", "1a", 0.3433, 0.9092, 0.0155], ["C", "1a", 0.3892, 0.0795, 0.9728], ["C", "1a", 0.419, 0.7562, 0.7505], ["C", "1a", 0.4204, 0.3028, 0.4182], ["C", "1a", 0.4935, 0.5072, 0.528], ["C", "1a", 0.5454, 0.6134, 0.5852], ["C", "1a", 0.6106, 0.3618, 0.3585], ["C", "1a", 0.6467, 0.4629, 0.4156], ["C", "1a", 0.7748, 0.3138, 0.9249], ["C", "1a", 0.8218, -0.0168, 0.6133], ["H", "1a", 0.0746, 0.4909, 0.2121], ["H", "1a", 0.1084, 0.0955, 0.2055], ["H", "1a", 0.1142, 0.3026, 0.5709], ["H", "1a", 0.2015, 0.8878, 0.3287], ["H", "1a", 0.2456, 0.5105, 0.9722], ["H", "1a", 0.2583, 0.6424, 0.2656], ["H", "1a", 0.1754, 0.491, 0.6652], ["H", "1a", 0.1871, 0.348, 0.9065], ["H", "1a", 0.2423, 1.0268, 0.796], ["H", "1a", 0.4135, 0.577, 0.0325], ["H", "1a", 0.415, 0.8754, 0.6593], ["H", "1a", 0.4532, 0.0816, 0.0602], ["H", "1a", 0.4938, 0.8055, 0.0369], ["H", "1a", 0.522, 0.0985, 0.8778], ["H", "1a", 0.5779, 0.7097, 0.7896], ["H", "1a", 0.6458, 0.291, 1.0214], ["H", "1a", 0.7293, 0.3272, 0.2712], ["H", "1a", 0.6584, 0.0252, 0.6729], ["H", "1a", 0.7946, 0.5088, 0.374], ["H", "1a", 0.7937, 0.4397, 0.8934], ["H", "1a", 0.7109, 0.3098, 0.8384], ["H", "1a", 0.8292, 0.8715, 0.5952], ["H", "1a", 0.8545, 0.0833, 0.5109], ["H", "1a", 0.8404, -0.0209, 0.0068], ["H", "1a", 0.9064, 0.6735, 0.1039], ["H", "1a", 0.9185, 0.9717, 0.3091], ["H", "1a", 0.9699, 0.7159, 0.3076], ["O", "1a", 0.3938, 0.6389, 0.6985], ["O", "1a", 0.7064, 0.6709, 0.5363], ["O", "1a", 0.8903, 0.7176, 0.8548], ["O", "1a", 0.9938, 0.9492, 0.6928], ["Br", "1a", 0.3747, 0.1547, 0.3491]], "relaxed_in": "r²SCAN+rVV10", "starting_structure": "a measured one from the Crystallography Open Database"}, "ground_state": {"method": "r²SCAN+rVV10", "program": "dft", "energy_above_hull_meV_per_atom": 181, "magnetic_order": "none"}, "notes_on_the_results": {"notes": ["Without the coupling, neither edge is a threefold level that lies clear of the other bands, so no split-off energy is given.", "Spins at the valence edge: the band's two branches lie within 1 meV of each other. Near the zone-boundary point k = (0.5, 0, 0.5) they have no splitting that is linear in k, or one with a coefficient under 0.05 eV Å.", "Spins at the conduction edge: the band's two branches lie within 1 meV of each other. Near the zone-boundary point k = (0.5, 0.5, 0) they have no splitting that is linear in k, or one with a coefficient under 0.05 eV Å. The fit gives about 0.009, which is too small to be resolved here.", "The remaining notes are on the crystal's structure and ground state.", "Its volume ends 7% smaller than in the measured structure from which it began. The calculation leaves out thermal and zero-point expansion."]}, "run_times": {"this_property": ["r²SCAN single point, 2 runs (55 atoms): 7 s (24 k-points) and 26 s (80 k-points) on 16 vCPUs (AMD EPYC).", "r²SCAN single point with band energies, 2 runs (55 atoms, 24 k-points): 20 s (bands at 45 k-points) and 33 s (bands at 111 k-points) on 16 vCPUs (AMD EPYC).", "r²SCAN+SOC single point with band energies (55 atoms, 24 k-points, with a search for the band edges over many further k-points): 82 s on 16 vCPUs (AMD EPYC).", "Together these used 45 vCPU-minutes."]}}